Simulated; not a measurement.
{"formula": "YFe2", "space_group": "Fd-3m", "property": "relaxed structure and ground state", "method": {"name": "r²SCAN", "program": "dft", "in_general": "The crystal is relaxed with density functional theory in a plane-wave PAW code, using r²SCAN, a meta-GGA functional, with spin. DFT starts from a learned potential's guess (PET-MAD or PET-OMat) where that lies near the starting structure, and from the starting structure too where the guess goes far. A few collinear magnetic orders are tried wherever a moment survives, and the relaxation keeps the starting symmetry unless such an order lowers it. All this is at 0 K, for perfectly ordered crystals, without zero-point energy, spin–orbit coupling, a Hubbard U or long-range dispersion forces.", "caveats": ["In our tests r²SCAN made most magnetic metals' net moments too large, a few by over half. A weak moment can be several times too large, and even a large one may not be real.", "r²SCAN puts the magnetic metals Cr, Fe and Co too low in energy beside many of their compounds, so one that has been made can seem unstable, most of all where that element is among its competing phases. In our tests, the formation energies of CoSb, Co₂P, Zr₂Co, HfCo₂, FeGe, FeSi and Cr₃Si lay about 0.1 to 0.2 eV per atom above measured ones, but those of Pt's alloys with Cr or Fe (CrPt₃, FePt, FePt₃ and Fe₃Pt) lay about as far below."]}, "notes": ["r²SCAN puts the magnetic metals Cr, Fe and Co too low in energy beside many of their compounds, so one that has been made can seem unstable, most of all where that element is among its competing phases. In our tests, the formation energies of CoSb, Co₂P, Zr₂Co, HfCo₂, FeGe, FeSi and Cr₃Si lay about 0.1 to 0.2 eV per atom above measured ones, but those of Pt's alloys with Cr or Fe (CrPt₃, FePt, FePt₃ and Fe₃Pt) lay about as far below.", "In our tests r²SCAN made most magnetic metals' net moments too large, a few by over half. A weak moment can be several times too large, and even a large one may not be real."], "structure": {"origin_choice": 2, "cell": {"a": 7.36}, "sites": [["Y", "8a", 0.125, 0.125, 0.125], ["Fe", "16d", 0.5, 0.5, 0.5]], "relaxed_in": "r²SCAN", "starting_structure": "a calculated one from the Materials Project", "before_relaxation": {"space_group": "Fd-3m", "origin_choice": 2, "cell": {"a": 7.349}, "sites": [["Y", "8a", 0.125, 0.125, 0.125], ["Fe", "16d", 0.5, 0.5, 0.5]]}}, "values": {"volume_Å3_per_atom": 16.62, "density_g_per_cm3": 6.68, "formation_energy_eV_per_atom": 0.042, "cohesive_energy_eV_per_atom": 4.44, "band_gap_eV": 0.0, "magnetic_order": "ferrimagnetic", "net_spin_moment_μB_per_formula_unit": 3.7, "largest_atomic_spin_moment_μB": 2.58}, "notes_on_the_results": {"notes": ["Relaxed YFe₂: space group Fd-3m, 6 atoms in the primitive cell, 16.62 Å³ per atom, 6.68 g/cm³", "Neighbours: Y has 12 Fe at 3.05 Å and 4 Y at 3.19 Å. Fe has 6 Fe at 2.60 Å and 6 Y at 3.05 Å [icosahedron].", "Formation energy: 0.042 eV per atom, from hcp Y (space group P6_3/mmc, ferromagnetic in r²SCAN, unlike the real metal; the moments lower it by about 40 meV per atom) and ferromagnetic bcc Fe (space group Im-3m).", "Cohesive energy: 4.44 eV per atom, from free atoms. The elements' own are Y 4.12, Fe 4.67. The calculated values leave out spin–orbit coupling, which lowers the cohesive energy of this crystal by 0.05 eV per atom, to 4.39. That estimate has only the changes in the elements' own cohesive energies.", "Magnetism: ferrimagnetic, with a net moment of 3.70 μB per formula unit (μ₀M = 0.864 T). The moments within atomic spheres, whose radii are about 0.4 of each atom's shortest bond and so grow with it, are Y −0.56, Fe 2.58 μB.", "This is the lowest state found from seven collinear starts. On the structure relaxed from parallel spins, rougher runs with fewer k-points give the states these energies in meV per Fe, by the share of Fe–Fe pairs that are opposed: parallel on Fe with Y opposed, 0; 1/4 at 2.60 Å and half at 4.51 Å, +120; 1/3 at 2.60 Å and 2/3 at 4.51 Å, +159; 2/3 at 2.60 Å and 1/3 at 4.51 Å, +298. With each relaxed and with the full k-points, the best other state whose large spins aren't parallel lies 81 meV per Fe higher. The list leaves out further states, from +322 up.", "Band gap (r²SCAN): none, so it is a metal. The density of states at the Fermi level, averaged over about 0.1 eV, is 1.14 per eV per atom. Its spin polarisation is 75%, in favour of the minority spin."]}, "run_times": {"this_calculation": ["r²SCAN single point, 2 runs (6 atoms, spin-polarised): 6 s (7×7×7 k-mesh, light settings) and 7 s (5×5×5 k-mesh) on 4 vCPUs.", "r²SCAN relaxation, 2 runs (spin-polarised): 8 s (6 atoms, 432 k-points, 6 steps) and 39 s (12 atoms, 196 k-points, 7 steps) on 4 vCPUs (AMD EPYC 9R45).", "r²SCAN relaxation (12 atoms, 245 k-points, spin-polarised, 6 steps): 30 s on 16 vCPUs (Intel Xeon).", "r²SCAN single point, 10 runs: from 4 s (6 atoms, 7×7×7 k-mesh, light settings) to 64 s (12 atoms, 500 k-points, spin-polarised) on 4 vCPUs, summing to 2.9 min.", "r²SCAN single point with band energies (6 atoms, 1,024 k-points, bands at 96 k-points, spin-polarised): 12 s on 4 vCPUs (AMD EPYC 9R45).", "Together these used 25 vCPU-minutes."]}}